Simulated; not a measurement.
{"formula": "Zr5C3As2", "space_group": "R-3m", "property": "surface energy and work function", "of": {"face": "(0 0 0 1)", "terminations": ["Zr, with C at 1.19 Å beneath it as cut", "As, with Zr at 1.87 Å and C at 3.14 Å beneath it as cut"]}, "method": {"name": "r²SCAN on a slab", "program": "dft", "known_error": "In our r²SCAN tests, work functions were 0.2 eV too low on average and up to 0.7 (37 faces of 16 crystals), and five elements' mean surface energies within 21% of measurement; compounds' are untested."}, "notes": ["The surface stress is rough: in our test on one face of a metal, it went from 0.8 to 1.9 N/m with the mesh and the thickness.", "The cut breaks 28.9 Zr–As (2.76 Å) and 9.6 Zr–Zr (3.77 Å) bonds per nm², for the two new faces together.", "The slab's two sides differ, so its energy and stress are their means, and any pair of numbers is in the order of the terminations.", "The slab is bare and stoichiometric. A learned potential (PET-OMat) chose its cut and starting positions, from which r²SCAN relaxed it, with its middle held. A reconstruction may have been missed, and no other thickness was tried."], "caution": "Some of these results are doubtful; see the notes after them.", "structure": {"cell": {"a": 3.46, "c": 45.658}, "sites": [["Zr", "3a", 0, 0, 0], ["Zr", "6c", 0, 0, 0.1944], ["Zr", "6c", 0, 0, 0.277], ["C", "3b", 0, 0, 0.5], ["C", "6c", 0, 0, 0.3636], ["As", "6c", 0, 0, 0.0979]], "relaxed_in": "r²SCAN", "starting_structure": "a calculated one, made by putting other elements into a structure from the Materials Project or the Crystallography Open Database and relaxing it with the learned potential PET-OMat", "slab": {"atoms": 20, "thickness_A": 15.2, "surface_cell": {"a": 3.46, "b": 5.99, "gamma": 90.0}}}, "values": {"mean_surface_energy_J_per_m2": 2.29, "work_function_eV": [4.42, 4.98], "mean_tensile_surface_stress_averaged_over_directions_N_per_m": 3.9, "outer_atoms_move_out_from_slab_middle_A": [{"Zr": -0.08}, {"As": 0.27}]}, "ground_state": {"method": "r²SCAN", "program": "dft", "energy_above_hull_meV_per_atom": 16, "magnetic_order": "none"}, "notes_on_the_results": {"notes": ["Relaxing forms new As–As bonds of 2.53 Å, and doubles the face's cell.", "It moves As atoms by up to 1.2 Å, so the values are of a face that has rearranged, and may no longer end as it was cut.", "Another cut of this face gives 1.95 J/m², as the mean of its two sides."]}, "run_times": {"this_property": ["The learned potential PET-OMat, first guess at the structure, which DFT may not use (10 atoms): 9 s on 4 vCPUs (Intel Xeon).", "The learned potential PET-OMat, screening and relaxations of candidate slabs, 3 runs (at most 112 atoms): from 40 s (1 face) to 3.6 min (13 faces) on 16 vCPUs, summing to 6.2 min.", "r²SCAN relaxation in a fixed cell, 2 runs (40 atoms, 33 k-points, cell with vacuum, 5 steps): 76 s to 2.1 min each on 16 vCPUs (Intel Xeon).", "r²SCAN single point (40 atoms, 64 k-points, cell with vacuum): 4 s on one H100 GPU.", "r²SCAN single point, 2 runs (10 atoms, 1,408 k-points): 80 s to 1.9 min each on 4 vCPUs (Intel Xeon 6975P-C).", "r²SCAN single point (40 atoms, 64 k-points, cell with vacuum): 2.7 min on 16 vCPUs (Intel Xeon).", "r²SCAN relaxation in a fixed cell, 2 runs (20 atoms, 77 k-points, cell with vacuum): 20 s (6 steps) and 36 s (8 steps) on 16 vCPUs (AMD EPYC).", "r²SCAN single point, 2 runs (20 atoms, 160 k-points, cell with vacuum): 54 to 56 s each on 16 vCPUs (Intel Xeon).", "r²SCAN single point (20 atoms, 800 k-points): 6.1 min on 4 vCPUs (Intel Xeon 6975P-C).", "Together these used 4.7 vCPU-hours and 4 s of an H100.", "These runs were for 4 cuts of its faces together."]}}